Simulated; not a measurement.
{"formula": "MnPd3Au", "space_group": "C2/c", "property": "magnetic moments under pressure", "method": {"name": "r²SCAN, from cells of slightly less and more volume with the shape and atoms relaxed, at 0 K", "program": "dft", "known_error": "In our tests of r²SCAN on three strongly magnetic metals, the net moment's fall with pressure was within 12% of the measured one in two of them, but three times too small in YFe₂, and in 29 crystals whose d ln m/d ln V was 1 or more, another meta-GGA found no magnetic order in half, and typically differed by a factor of two in the rest."}, "notes": ["The values leave out spin–orbit coupling.", "The remaining notes are on the crystal's structure and ground state.", "r²SCAN can give a metal moments that are too large, or that the real one lacks, and can choose the wrong order."], "caution": "The crystal's structure or ground state is in some doubt; see the notes after the results.", "structure": {"cell": {"a": 4.799, "b": 14.073, "c": 4.798, "beta": 107.78}, "sites": [["Mn", "4e", 0, 0.1474, 0.25], ["Pd", "4e", 0, 0.5506, 0.25], ["Pd", "4e", 0, 0.7491, 0.25], ["Pd", "4e", 0, 0.9487, 0.25], ["Au", "4e", 0, 0.35, 0.25]], "relaxed_in": "r²SCAN", "starting_structure": "a calculated one from the Alexandria database"}, "values": {"log_moment_slope_with_log_volume": 0.28, "hydrostatic_bulk_modulus_GPa": 159}, "ground_state": {"method": "r²SCAN", "program": "dft", "energy_above_hull_meV_per_atom": 12, "magnetic_order": "antiferromagnetic"}, "notes_on_the_results": {"notes": ["With 2% less and more volume (steps of 0.02 in ln V), and the shape and atoms relaxed, in the same magnetic order, the pressure changes by +3.36 and −3.02 GPa, which is a bulk modulus of 159 GPa. Each 1% of volume changes a by 0.31%, b by 0.35% and c by 0.31%, and the angles too.", "The integral of the spin density's size, which is 0.95 μB per atom, changes by −0.58% when squeezed and by +0.55% when stretched, so d ln m/d ln V is 0.28.", "The remaining notes are on the crystal's structure and ground state.", "A non-collinear magnetic order, of which none was calculated, is likely to be lower."]}, "run_times": {"this_property": ["r²SCAN relaxation in a fixed cell, 11 runs (40 atoms, 168 k-points, spin-polarised): from 6.1 min (1 step) to 19 min (3 steps) on 16 vCPUs (Intel Xeon), summing to 2.1 h."]}}